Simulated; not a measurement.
{"formula": "Rb2Pt3S4", "space_group": "Fmmm", "property": "point defect", "of": {"defect": "interstitial Pt"}, "method": {"name": "DD-RSH-CAM supercell at one k-point, with the atoms held where r²SCAN+rVV10 left them after a search in PBEsol, and corrected for its size", "program": "VASP 6.6.1, with our DFT code for the band gap and the permittivities, and pydefect 0.10.1 for the correction"}, "notes": ["Charges from +4 to −2 were calculated, in a supercell of 54 atoms whose images lie 10.9 Å apart. There, at one mean-value k-point, away from Γ, VASP relaxed 20 defect structures with PBEsol, and then, with r²SCAN+rVV10, the best at each charge that the defect held. A relaxation stops, often at its first step in the second functional, once it is predicted to gain under 4 meV more in the first or 8 meV in the second, and that gain is counted. One that runs out of steps may have up to 50 meV left. The size correction (after Kumagai and Oba) uses a static permittivity of 6.9 to 10.1 by axis.", "VASP then ran DD-RSH-CAM on five of the defect's structures and on the perfect cell, with the atoms held. Those are the states that were stable in r²SCAN or might become so, with any other spin that lay lowest in PBEsol but that neither of the two could hold, and the hybrid hasn't tested any other charge. The valence-band top is the perfect cell's highest level, moved by r²SCAN's step from its k-point to the true top, and the gap of 3.0 eV is DD-RSH-CAM's by our DFT code. These values leave out spin–orbit coupling, which narrows the ground state's gap by 0.02 eV. DD-RSH-CAM's share of exact exchange falls from 100% at short range to 17% at long range, which is the inverse of the crystal's electronic permittivity, and is half way between at 0.4 Å. Where a band edge is made of d levels whose shell isn't full, DD-RSH-CAM's gap can be far too wide: by 1 to 3 eV in the monoxides from MnO to NiO (Liu et al., 2020, J. Phys.: Condens. Matter 32, 015502). In our tests it is 0.7 eV too wide in TiO₂, whose shell is empty, and in LiCoO₂, whose cobalt has no moment, it is 6.5 eV where HSE06 gives 4.2.", "Each charge's spin was chosen at a k-point that splits degenerate levels, and in PBEsol unless another came close there, so a higher one may be the true one. Only its likeliest places were calculated, so a lower one may have been missed. Only the nearest neighbours are listed, so longer bonds may be left out.", "The remaining notes are on the crystal's structure and ground state.", "The gap in r²SCAN+rVV10 is typically 20 to 30% too narrow, by our tests."], "caution": "Some of these results are doubtful; see the notes after them.", "structure": {"cell": {"a": 6.344, "b": 10.894, "c": 12.715}, "sites": [["Rb", "8i", 0, 0, 0.3479], ["Pt", "4a", 0, 0, 0], ["Pt", "8e", 0.25, 0.25, 0], ["S", "16m", 0, 0.1671, 0.1172]], "relaxed_in": "r²SCAN+rVV10", "starting_structure": "a measured one from the Crystallography Open Database"}, "values": {"host_band_gap_eV": 3.03, "stable_charges": [2, 1, 0], "transition_levels": [{"charges": "+2/+1", "above_valence_band_eV": 0.23, "below_conduction_band_eV": 2.8}, {"charges": "+1/0", "above_valence_band_eV": 0.97, "below_conduction_band_eV": 2.07}]}, "ground_state": {"method": "r²SCAN+rVV10", "program": "our DFT code", "energy_above_hull_meV_per_atom": 16, "magnetic_order": "none"}, "notes_on_the_results": {"notes": ["As the Fermi level rises through the gap, the defect's charge goes from +2 to +1, then 0. (+2/+1) lies 0.23 eV above the valence-band top and 2.80 eV below the conduction-band bottom. (+1/0) lies 0.97 eV above the valence-band top and 2.07 eV below the conduction-band bottom. No negative state was found to be stable in the gap (though the crossing (0/−2) lies only 0.05 eV inside the conduction band).", "Counting from the valence-band top, the study from r²SCAN+rVV10's energies, in HSE06's gap of 2.4 eV, has (+2/+1) at 0.20 eV; (+1/0) at 0.61 eV. That puts (+2/+1) 2.17 eV and (+1/0) 1.76 eV below HSE06's conduction-band bottom.", "At a charge of +2, it has 3 S at 2.28 to 2.39 Å and 1 Pt at 2.73 Å. At a charge of +1, with one unpaired electron and 52% of the atoms' spin on one Pt, it has 3 S at 2.29 to 2.41 Å. At a charge of 0, it has 3 S at 2.26 to 2.42 Å.", "Where Pt has a partly filled d or f shell, its levels are less sure, since its structures and spins come from semilocal functionals, and a hybrid too can misplace such a shell. That near the valence-band top, and at so high a charge, (+2/+1) may not lie in the gap at all, given the error of the correction for the cell's size.", "Another form of this crystal is 1 meV per atom lower, so this one may be unstable to a distortion that this supercell can't hold."], "on_the_method": {"known_error": "This sort of defect wasn't checked systematically, but donors' levels deeper than 0.1 eV were 0.4 eV from measured ones on average, and anion vacancies' 0.2 eV."}}, "run_times": {"this_property": ["Our DFT code, r²SCAN DFPT permittivity and Born charges with their ground state (9 atoms, 105 k-points, further k-points of its own for the field's response): 19 s on 16 vCPUs (AMD EPYC).", "Our DFT code, RPA@r²SCAN dielectric matrix at one q-point with its ground state (9 atoms, 3 k-points, 916 empty bands, 150 eV screening cutoff): 20 s on 16 vCPUs (Intel Xeon).", "Our DFT code, DD-RSH-CAM single point (9 atoms, 45 k-points): 37 s on 16 vCPUs (Intel Xeon).", "Our DFT code, DD-RSH-CAM's screened stand-in single point with band energies (9 atoms, 45 k-points, bands at 6 k-points): 48 s on 16 vCPUs (AMD EPYC).", "Our DFT code, r²SCAN single point, 2 runs (9 atoms): 6 s (45 k-points) and 10 s (180 k-points) on 4 vCPUs (AMD EPYC).", "Our DFT code, r²SCAN single point with band energies, 3 runs (9 atoms, 45 k-points): from 6 s (bands at 15 k-points) to 13 s (bands at 60 k-points) on 4 vCPUs (AMD EPYC), summing to 27 s.", "Our DFT code, HSE06 single point with band energies (9 atoms, 45 k-points, bands at 6 k-points): 73 s on 16 vCPUs (Intel Xeon).", "Our DFT code, r²SCAN single point with band energies (9 atoms, 5×5×5 k-mesh, bands at 4 k-points): 12 s on 4 vCPUs (Intel Xeon).", "Our DFT code, r²SCAN DFPT Γ-point phonons, permittivity and Born charges with their ground state (9 atoms, 105 k-points, further k-points of its own for the field's response): 27 s on 16 vCPUs (AMD EPYC).", "pydefect, finite-size charge corrections, 30 runs: 1 to 3 s each on 4 vCPUs (AMD EPYC), summing to 77 s.", "Its runs, timed or not, include those on the perfect crystal, and the semilocal search for the defect's structures."]}}